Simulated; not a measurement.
{"material": "amorphous Ca₂Nb₂O₇ on 4H-SiC", "family": "amorphous insulators on GaN and silicon carbide", "design": {"channel": "4H-SiC", "host": "Nb", "guest": "Ca", "share": 0.5, "nitrogen": 0}, "what": "band alignment of amorphous Ca₂Nb₂O₇ on 4H-SiC(0001)", "method": "The line-up is the mean of 10 stacks in r²SCAN, and the insulator's edges are the median of 6 vibrating cells in dielectric-dependent PBE0. All were quenched with the learned potential PET-MAD. The channel's edges are HSE06's, with spin–orbit coupling. The code is our DFT code, but for the channel's lattice and spin–orbit shift and the permittivity, which are VASP's. The interfaces are abrupt, with no interlayer. A stack has a gap if r²SCAN gives it over 0.3 eV at its one k-point. The others are averaged in, and the barriers are unsound if they are the majority. The optical permittivity is from r²SCAN in VASP.", "check_against_measurements": {"summary": "Barriers for holes were compared with 18 photoemission values from three groups, mostly of simple oxides on GaN. A change of insulator within one group's values was 0.63 eV off, against 1.03 eV for predicting no change, but among the metal oxides alone it was hardly better than predicting no change. Barriers for electrons failed the same check (1.6 eV off, no better than no change), and oxynitrides, the interface's own dipole and the other properties are unchecked.", "properties": {"barrier for holes": {"bar": "missed, with an error in a change of 0.63 eV, where 0.5 was allowed and predicting no change gives 1.03", "least_change_taken_as_resolved": "0.65 eV"}}, "failed": {"barrier for electrons": "an error in a change of 1.63 eV, against a bar of 0.50 and 1.60 for predicting no change"}}, "known_limit": "Against 12 measured cases on GaN and SiC, ten of this method's conduction edges were within about 0.8 eV, as often high as low. MgO's was about 3 eV too low, and that of an oxide of Al and Ti 1.5 eV too high. So a change in the barrier for electrons between insulators was no better than predicting none.", "caveats": ["By our own rule, a cell is partly crystallised if its cations' strongest Bragg peak is over half a perfect crystal's. Glassy ones have 0.15 to 0.4 of it, and some lie between.", "The hybrid's gaps of these glasses can miss those of real films by about 2 eV either way. Silica's is 9.9 eV against a measured 8.9 (Afanas'ev and Stesmans, 2000), and MgO's barriers on GaN are 2.3 eV for holes and 0.1 for electrons, against a measured 1.2 and 2.8 (Supardan and colleagues, 2019)."], "percent_of_stacks_with_a_gap": 90.0, "channel_gap_ev": 3.137, "values": {"electron_barrier_ev": -0.298, "hole_barrier_ev": 3.163, "insulator_gap_ev": 6.002}, "standard_errors_of_sampling": {"electron_barrier_ev": 0.117, "hole_barrier_ev": 0.104, "insulator_gap_ev": 0.088}, "partly_crystallised_but_counted_with_the_rest": {"stacks": "0 of 10", "cells_of_the_glass": "0 of 6"}, "definitions": "The barrier for holes is the channel's valence edge less the insulator's, and that for electrons is the insulator's conduction edge less the channel's. By our own rule, the glass's valence edge passes over one filled level for every 20 anions, which in oxides usually puts it 0.2 to 0.7 eV under the highest, and with nitrogen can put it further. Its conduction edge passes over up to as many empty levels that are spread over fewer than ten atoms.", "run_times": ["r²SCAN and HSE06 on the channel's crystal in our DFT code (8 atoms): 8 s on 16 vCPUs (Intel Xeon).", "melt, quench and vibrations of the glass with PET-MAD, 6 runs (99 atoms): 1,328 to 2,521 s each on 4 vCPUs (AMD EPYC, Intel Xeon).", "r²SCAN relaxation of the glass in our DFT code, 6 runs (99 atoms): 115 to 807 s each on 16 vCPUs (AMD EPYC, Intel Xeon).", "levels of the glass in our DFT code, once with HSE06 and twice with dielectric-dependent PBE0, 6 runs (99 atoms): 326 to 483 s each on 16 vCPUs (AMD EPYC, Intel Xeon).", "melt and quench of the insulator on the channel with PET-MAD, 10 runs (279 atoms): 787 to 3,043 s each on 16 vCPUs (AMD EPYC, Intel Xeon).", "r²SCAN relaxation of the stack in our DFT code, 10 runs (375 atoms): 302 to 831 s each on 16 vCPUs (Intel Xeon)."]}